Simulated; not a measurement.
{"formula": "LaPdGa2", "space_group": "Cmmm", "property": "plasma frequency and Fermi velocity", "method": {"name": "r²SCAN", "program": "The DFT code and BoltzTraP2 26.3.1", "known_error": "In our tests on 28 metals, its plasma frequencies missed the measured ones by 13% in the median and were mostly too high, most of all in the magnets Fe and FeSn, at 1.7 and 2.6 times the measured."}, "notes": ["BoltzTraP2 interpolated the bands from 528 irreducible k-points. The sums over the Fermi surface are at 300 K, without spin–orbit coupling. The plasma frequency is Drude's, unscreened. All electrons are taken to have one mean free path λ, which isn't calculated. Correlations that make electrons heavier are left out."], "values": {"plasma_frequency_eV": 4.31, "rms_fermi_velocity_1e5_m_per_s": 5.43, "resistivity_times_mean_free_path_1e-16_ohm_m2": 14.9, "lowest_plasma_frequency_eV": 2.4, "highest_plasma_frequency_eV": 5.04, "resistivity_times_mean_free_path_along_best_axis_1e-16_ohm_m2": 11.1, "resistivity_times_mean_free_path_along_worst_axis_1e-16_ohm_m2": 44.9}, "structure": {"cell": {"a": 4.295, "b": 18.336, "c": 4.338}, "sites": [["La", "4i", 0, 0.3565, 0], ["Pd", "4j", 0, 0.0771, 0.5], ["Ga", "2a", 0, 0, 0], ["Ga", "2c", 0.5, 0, 0.5], ["Ga", "4j", 0, 0.2141, 0.5]], "relaxed_in": "r²SCAN", "starting_structure": "a calculated one from the Open Quantum Materials Database"}, "ground_state": {"method": "r²SCAN", "program": "dft", "energy_above_hull_meV_per_atom": 30, "magnetic_order": "none"}, "notes_on_the_results": {"notes": ["The plasma frequency is 5.04 eV along a, 4.95 along c and 2.40 along b, with a root mean square of 4.31. On their own k-mesh, these sums have 0.51 states per eV and atom at the Fermi level.", "The resistivity times λ is 11.1 × 10⁻¹⁶ Ω m² along c, 11.3 along a and 44.9 along b, with a harmonic mean of 14.9."]}, "run_times": {"this_property": ["r²SCAN single point with band energies (8 atoms, 270 k-points, bands at 112 k-points): 20 s on 4 vCPUs (AMD EPYC).", "r²SCAN single point with band energies, 4 runs (8 atoms, 270 k-points): from 8 s (bands at 216 k-points) to 15 s (bands at 528 k-points) on 16 vCPUs (AMD EPYC), summing to 45 s.", "BoltzTraP2, band interpolation and Boltzmann transport, 3 runs (8 atoms, 7 bands): from 5 s (112 irreducible k-points) to 7 s (528 irreducible k-points) on 4 vCPUs (AMD EPYC), summing to 17 s.", "Together these used 14 vCPU-minutes."]}}